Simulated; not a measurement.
{"property": "capture of carriers at a defect's level", "host": "4H-SiC", "formula": "SiC", "space_group": "P6_3mc", "defect": "Ge on a site of Si next to a vacancy of C", "symbol": "Ge_Si–v_C", "level": "(+2/+1)", "lies_on": "the hexagonal site of Si and the quasi-cubic site of C", "series": ["Capture at the levels of Ge_Si–v_C in 4H-SiC", "Capture at the (+2/+1) level of Ge_Si in 4H-SiC, alone and with a neighbouring defect", "Capture at the (+2/+1) level of v_C in 4H-SiC, alone and with a neighbouring defect"], "method": "Every value is calculated by DFT, and not measured, in our plane-wave PAW DFT code. Each is under its method's name: the screened hybrid HSE06; DD-r²SCAN, which is r²SCAN with a share of 1/ε∞ = 0.151 of unscreened exact exchange; the middle-range hybrid HISS; or plain r²SCAN, whose gap is too narrow. The cell has 160 sites, on r²SCAN's lattice, with a shifted 2×2×2 k-mesh and smooth cutoffs centred on 390 eV (HSE06, DD-r²SCAN, HISS and r²SCAN). Each charge's start came from a search of many sites, shapes and spins in r²SCAN and HSE06, on an earlier build. HSE06 relaxed those starts. To find two states that a downhill path joins, one charge's structure is then given the other charge and relaxed. Each method relaxed both states at those spins, and followed each along the line through the minima, with closed shells kept unpolarised. Lower electronic states were searched for at both minima's structures, and not at the other points. The points take a looser SCF tolerance than the default, which moved a test's energy by under 0.2 meV. Where the carrier leaves its orbital on the defect, the difference of the two curves is extended as a straight line. Levels have Kumagai and Oba's correction (Phys. Rev. B 89, 195205), and count from that method's own band edges. The ions beyond the cell are added, as a second vibration that a point charge displaces, to the relaxation energies, Huang–Rhys factors, light, barriers and cross-sections. Cross-sections follow Alkauskas, Yan and Van de Walle (Phys. Rev. B 90, 075202), on each method's anharmonic curves. All take HSE06's electron–phonon coupling with the bands within 26 meV of the edge, uncorrected for the cell's charge, and a point charge's Sommerfeld factor at HSE06's harmonic mean mass. That analysis is by our own code. There is no spin–orbit coupling, dispersion term, vibrational entropy or narrowing of the gap by vibrations.", "lab_check": {"result": "This kind missed most of the marks that were set before it was compared with measurements. Only its levels passed. The figures are HSE06's, mostly for Si, Ge and GaN, and no gate oxide or silicon nitride was checked.", "levels": "Passed in HSE06 and DD-r²SCAN, and missed in the other two. 55 of 57 were found, and missed by 0.13 eV on average (10% of the gap), and by up to 0.67. DD-r²SCAN's missed by 0.13, HISS's by 0.18 and r²SCAN's by 0.28. Differences within a host missed by 0.14 eV, which is 90% of their mean size, though those over 0.2 eV had the right sign in 93% of pairs. The only three in oxides (Ga₂O₃ and ZnO) were all about 0.4 eV too shallow (34 to 71% of their depth). HSE06's gaps of GaN and AlN are 8% too narrow, and the other hybrids' 5 to 16% too wide. Oxides' gaps may be further off.", "relaxation_energies": "Missed. 20 were too large by 0.17 eV on average (53% of the measured mean), as an offset and not a factor, and the other hybrids' were larger still. In GaN about 0.07 eV of that comes from how the measured ones are defined. Changes within a host were good to 28%, and those over 0.1 eV had the right sign in 96% of pairs. Ten phonon energies were 37% too low, largely as they leave out the ions beyond the cell.", "light": "Missed. All 16 energies were too low, by 0.45 eV on average (17%; DD-r²SCAN's missed by 12% and HISS's by 11%) and by up to 1.3 in ZnO, though changes over 0.2 eV within a host all had the right sign. Ten widths in GaN were within 11% on average, but their order was unreliable.", "cross_sections": "Missed badly. 30 of 44 got a value. The 16 that release under three times their relaxation energy were off by a median factor of 10, and by up to 10⁵. The other 14 were off by a median factor of about 6,000, and by up to 10¹⁰ or more, nearly all too low, as were all 7 at attractive centres.", "barriers": "Missed. The cross-sections' own had a value for only 11, which missed by 0.02 eV on average, or as much as their size. Of the 16 classical barriers on the curves, 8 were under 0.1 eV, and the rest were 0.12 to 2.3 eV. So a high barrier or a small cross-section here doesn't show that the real capture is slow."}, "known_error": "A random sample, of 69 levels of 25 defects, was repeated in HSE06 in a cell about twice as large, at one k-point. In gaps over 2 eV the levels moved by 0.3% of the gap on average, the relaxation energies by 1.5% of their mean and the barriers by 5% of theirs. In narrower gaps those were 1.3%, 7% and 27%, the last mostly in a few cases. Cross-sections typically moved under twofold, but at worst by over 10⁵ (in Ge). By the later, fuller set of those repeats, about one in nine distances between the minima, and one in seven Huang–Rhys factors, moved by 10% or more. Searching 26 crossings in all coordinates changed their barriers by about 20% of their mean, and lowered 5 by over 0.1 eV. In a small cell, VASP's HSE06 repeated 172 sums of the two relaxation energies to 0.3% of their mean in the wider gaps, and to 0.5% in the narrower. In one more it ended in another electronic state, and was 55% higher. A barrier that rests on an extended curve is rough. Searching 61 defects again, with three times the random moves, found a lower state at 7 of their 183 stable charges (4%).", "definitions": "Q is the mass-weighted distance along the straight line from the higher charge's minimum (x = 0) to the lower's (x = 1). A charge's relaxation energy is its energy at the other's structure above its own minimum. Its phonon energy is from the cell's curvature along Q about that minimum, and its Huang–Rhys factor counts the phonons in its relaxation. A barrier on the curves is the least classical energy at which the two states meet, with the carrier at its band's edge. Tunnelling or a crossing off the line can make a real activation energy far lower, and a repulsive centre's field adds to it. Marcus's is (released − λ)²/4λ, for the mean relaxation energy λ, where the two are within twofold. A capture is inverted if it releases more than the final charge's relaxation energy. Light's energies are vertical ones, between the level and that band's edge. They're given where they lie in the gap and both charges keep the carrier on the defect, and don't show that it glows. A width is at half height, for a Gaussian. It takes one vibration along the line for all those in the cell, and so is narrower than they would give wherever soft and stiff ones both take part. A cross-section is for direct capture by many phonons alone, into one final structure, and is the coefficient over √(3kT/m), with the density-of-states mass. It leaves out capture through excited or hydrogen-like states, other vibrations, Auger capture and light, so a real one can be far larger. The carrier is taken to be in its band, though many oxides trap holes by themselves. A host's atom between the sites, with an empty site beside it, has sometimes just swung aside by about 1 Å, with its bonds whole. A small v is a vacancy.", "notes_with_values_in_HSE06_unless_they_name_another_method": ["Some of these results are doubtful; see the notes after them."], "band_gap_eV": {"HSE06": 3.14, "DD-r²SCAN": 3.5, "HISS": 3.68, "r²SCAN": 2.61}, "level_above_valence_band_eV": {"HSE06": 1.65, "DD-r²SCAN": 1.73, "HISS": 2.01, "r²SCAN": 1.19}, "distance_between_the_minima_u½Å": {"HSE06": 1.86, "DD-r²SCAN": 1.82, "HISS": 1.91, "r²SCAN": 1.75}, "longest_move_of_an_atom_Å": {"HSE06": 0.18, "DD-r²SCAN": 0.17, "HISS": 0.19, "r²SCAN": 0.16}, "part_of_each_relaxation_energy_from_ions_beyond_the_cell_eV": 0.09, "states": [{"charge": 2, "net_spin_μB": 0, "structure_in_HSE06": "One Ge lies on a 4-fold site of Si, with 3 C at 1.95 Å. A 4-fold site of C is empty, 1.85 Å from the Ge.", "relaxation_energy_eV": {"HSE06": 0.61, "DD-r²SCAN": 0.61, "HISS": 0.68, "r²SCAN": 0.55}, "phonon_energy_meV": {"HSE06": 36, "DD-r²SCAN": 37, "HISS": 37, "r²SCAN": 36}, "Huang_Rhys_factor": {"HSE06": 15.0, "DD-r²SCAN": 15.0, "HISS": 17.0, "r²SCAN": 14.0}}, {"charge": 1, "net_spin_μB": 1, "structure_in_HSE06": "One Ge lies on a 4-fold site of Si, with 3 C at 1.95 to 2.01 Å. A 4-fold site of C is empty, 1.81 Å from the Ge.", "relaxation_energy_eV": {"HSE06": 0.51, "DD-r²SCAN": 0.52, "HISS": 0.53, "r²SCAN": 0.49}, "phonon_energy_meV": {"HSE06": 35, "DD-r²SCAN": 36, "HISS": 36, "r²SCAN": 35}, "Huang_Rhys_factor": {"HSE06": 13.0, "DD-r²SCAN": 13.0, "HISS": 13.0, "r²SCAN": 12.0}}], "electron_capture": {"reaction": "Ge_Si–v_C(+2) + e⁻ → Ge_Si–v_C(+1)", "centre": "attractive", "energy_released_eV": {"HSE06": 1.49, "DD-r²SCAN": 1.77, "HISS": 1.67, "r²SCAN": 1.42}, "barrier_rests_on_an_extended_curve_in": "HSE06, DD-r²SCAN, HISS and r²SCAN", "barrier_on_the_curves_eV": {"DD-r²SCAN": "0.7 to 1.4, by where the extension begins", "r²SCAN": "0.5 to 0.7, by where the extension begins"}, "Marcus's_barrier_eV": {"HSE06": 0.38, "DD-r²SCAN": 0.64, "HISS": 0.47, "r²SCAN": 0.39}, "emitted_light_eV": {"HSE06": 0.97, "DD-r²SCAN": 1.25, "HISS": 1.14, "r²SCAN": 0.93}, "its_width_at_0_K_eV": {"r²SCAN": 0.32}, "absorbed_light_that_frees_the_carrier_eV": {"HSE06": 2.1, "DD-r²SCAN": 2.38, "HISS": 2.35, "r²SCAN": 1.97}, "doubts_on_the_cross_section": "The coupling along the line is very weak, as it is where symmetry forbids it, so other vibrations, or a band just past the edge, may carry the capture. An attractive centre often captures much faster through its hydrogen-like states.", "direct_multiphonon_cross_section_at_300_K_cm²": {"HSE06": 1.4e-19, "HISS": 1.3e-20}, "its_range_among_the_hybrids_in_decades": 1.0, "in_HSE06": {"coupling_eV_per_u½Å": 0.0023, "coupling_taken_at": "Ge_Si–v_C(+1)", "Sommerfeld_factor_at_300_K": 19.0, "coefficient_at_300_K_cm³_per_s": 2.7e-12, "cross_section_cm²": {"150 K": 8.4e-20, "450 K": 3.2e-19}, "its_activation_energy_near_300_K_eV": 0.04}}, "hole_capture": {"reaction": "Ge_Si–v_C(+1) + h⁺ → Ge_Si–v_C(+2)", "centre": "repulsive", "energy_released_eV": {"HSE06": 1.65, "DD-r²SCAN": 1.73, "HISS": 2.01, "r²SCAN": 1.19}, "Marcus's_barrier_eV": {"HSE06": 0.53, "DD-r²SCAN": 0.6, "HISS": 0.82, "r²SCAN": 0.22}, "emitted_light_eV": {"HSE06": 1.04, "DD-r²SCAN": 1.12, "HISS": 1.34, "r²SCAN": 0.64}, "its_width_at_0_K_eV": {"HSE06": 0.4, "DD-r²SCAN": 0.4, "HISS": 0.43, "r²SCAN": 0.38}, "absorbed_light_that_frees_the_carrier_eV": {"HSE06": 2.17, "DD-r²SCAN": 2.25, "HISS": 2.54, "r²SCAN": 1.68}, "direct_multiphonon_cross_section_at_300_K_cm²": {"HSE06": 1.4e-21, "DD-r²SCAN": 3.6e-22, "HISS": 3.3e-23, "r²SCAN": 1.2e-19}, "its_range_among_the_hybrids_in_decades": 1.6, "in_HSE06": {"coupling_eV_per_u½Å": 0.048, "coupling_taken_at": "Ge_Si–v_C(+1)", "Sommerfeld_factor_at_300_K": 0.0028, "coefficient_at_300_K_cm³_per_s": 1.3e-14, "cross_section_cm²": {"150 K": 4.6e-23, "450 K": 1.4e-20}, "its_activation_energy_near_300_K_eV": 0.14}}, "agreement_between_methods": {"the_level_lies": {"in the gap's upper half": "HSE06 and HISS", "in the gap's lower half": "DD-r²SCAN and r²SCAN"}, "the_lower_barrier_on_the_curves_is": {"neither, within 0.05 eV or both too high": "HSE06", "the electron's": "HISS"}, "the_electron's_capture_is": {"inverted": "HSE06, DD-r²SCAN, HISS and r²SCAN"}, "the_hole's_capture_is": {"inverted": "HSE06, DD-r²SCAN, HISS and r²SCAN"}, "range_of_λ_among_the_hybrids_as_percent_of_its_mean": 7}, "atoms_in_HSE06": {"orbital_that_takes_the_carrier": "By Löwdin's projections at x = 0.5 and one k-point, which can make like atoms differ, it has 18% on Ge1 (mostly p), 16% on Si2 (mostly p), 16% on Si1 (mostly p) and 9% on Si3 (mostly p), and 6% on the half of the atoms that is furthest from the defect.", "bonds_and_near_distances_that_change_most_Å_from_+2_to_+1": ["Si3–Ge1 3.254 → 2.971", "Si1–Si2 3.315 → 3.086", "Si1–Si3 3.409 → 3.267", "C3–Ge1 1.951 → 2.014", "Si3–C6 1.828 → 1.888", "C7–Si2 1.845 → 1.899", "Si1–C8 1.845 → 1.899", "Si4–C4 1.925 → 1.895", "C5–Si5 1.925 → 1.895"], "shortest_distances_between_a_vacancy's_neighbours_Å": ["Si–Ge 3.25 → 2.97 (3.08 in the perfect crystal)", "Si–Ge 3.15 → 3.12 (3.08 in the perfect crystal)", "Si–Ge 3.15 → 3.13 (3.08 in the perfect crystal)", "Si–Si 3.31 → 3.09 (3.08 in the perfect crystal)", "Si–Si 3.41 → 3.27 (3.08 in the perfect crystal)", "Si–Si 3.41 → 3.27 (3.08 in the perfect crystal)"], "columns": "atom | place at x = 0, in Å from the defect's middle | move to x = 1, in Å | moments at x = 0 and 1, in μB | Bader charges likewise", "nearest_atoms": ["Ge1 | 0.75 0.43 0.31 | 0.00 0.00 -0.12 | 0.00 0.14 | 1.11 1.08", "C1 | 2.35 -0.48 -0.34 | 0.04 0.00 -0.01 | 0.00 0.04 | -2.49 -2.52", "C2 | 0.76 2.27 -0.34 | 0.02 0.04 -0.01 | 0.00 0.04 | -2.49 -2.52", "C3 | 0.77 0.44 2.27 | -0.02 -0.01 -0.06 | 0.00 0.00 | -2.49 -2.49", "Si1 | -2.40 0.53 0.38 | 0.03 -0.12 0.01 | 0.00 0.15 | 2.41 2.25", "Si2 | -0.74 -2.34 0.38 | -0.08 0.08 0.01 | 0.00 0.15 | 2.42 2.25", "Si3 | -0.74 -0.43 -2.44 | 0.08 0.04 0.16 | 0.00 0.11 | 2.56 2.34", "C4 | -2.29 -3.08 -0.32 | -0.03 -0.03 0.01 | 0.00 0.03 | -2.83 -2.85", "C5 | -3.81 -0.44 -0.32 | -0.04 -0.01 0.01 | 0.00 0.03 | -2.83 -2.85", "C6 | -2.29 -1.32 -2.82 | 0.04 0.03 0.05 | 0.00 0.00 | -2.84 -2.80", "C7 | 0.79 -3.09 -0.32 | -0.04 0.04 0.01 | 0.00 0.00 | -2.83 -2.81", "C8 | -2.28 2.23 -0.32 | 0.01 -0.05 0.01 | 0.00 0.00 | -2.83 -2.81", "Si4 | -2.29 -4.89 0.32 | -0.01 0.00 0.00 | 0.00 0.01 | 2.84 2.85", "Si5 | -5.38 0.46 0.32 | -0.01 -0.01 0.00 | 0.00 0.01 | 2.84 2.85"]}, "curves_in_HSE06": {"columns": "x | Q in u½Å | the cell's energy in eV above its own minimum, of Ge_Si–v_C(+2) | of Ge_Si–v_C(+1). Brackets mark a point that the curve leaves out, as one charge's electrons are changing their state there or before it, and a dash one that wasn't obtained.", "points": ["-2.19 | -4.07 | 2.603 | –", "-1.61 | -3.00 | 1.402 | –", "-1.06 | -1.97 | 0.602 | –", "-0.52 | -0.96 | 0.141 | (0.733)", "0.00 | 0.00 | 0.000 | (0.426)", "0.25 | 0.46 | 0.033 | 0.261", "0.50 | 0.93 | 0.132 | 0.120", "0.75 | 1.39 | 0.296 | 0.031", "1.00 | 1.86 | 0.523 | 0.000", "1.54 | 2.86 | 1.220 | 0.148", "2.08 | 3.85 | 2.172 | 0.610", "2.62 | 4.85 | 3.331 | 1.407", "3.18 | 5.90 | (4.699) | 2.602"]}, "host_crystal": {"primitive_cell_Å": ["3.0779 0.0000 0.0000", "-1.5390 2.6655 0.0000", "0.0000 0.0000 10.0772"], "supercell_matrix": [[0, 4, 0], [2, -1, -1], [-5, -2, 0]], "nearest_image_Å": 12.3, "means_over_directions_in_r²SCAN": {"optical_permittivity": 6.64, "static_permittivity": 10.0, "mean_longitudinal_optical_phonon_meV": 121}, "masses_of_one_band_and_valley_in_HSE06": {"electron": {"density_of_states": 0.35, "harmonic_mean": 0.34}, "hole": {"density_of_states": 1.6, "harmonic_mean": 0.68}}}, "notes_on_the_results": {"notes_with_values_in_HSE06_unless_they_name_another_method": ["In HSE06, DD-r²SCAN and HISS the carrier changes its orbital on the defect between the minima. The curves keep to one orbital, so barriers beyond that change are less sure.", "In DD-r²SCAN the range of the electron's barrier includes an extension from a point at which two orbitals seem to mix, which tends to be too high."]}, "run_times": ["HSE06 relaxation and search for lower electronic states in our DFT code, 3 runs (159 atoms): 19 to 22 s each on one H100.", "HSE06 in our DFT code: both charges' relaxations, the points of both curves, and the searches for lower electronic states (159 atoms): 172 s on one H100.", "HSE06 relaxation of the perfect supercell, and band edges in the primitive cell, in our DFT code (160 atoms): 12 s on one H200.", "HSE06 electron–phonon couplings with the band edges in our DFT code (159 atoms): 105 s on one H100.", "DD-r²SCAN in our DFT code: both charges' relaxations, the points of both curves, and the searches for lower electronic states (159 atoms): 225 s on one H100.", "DD-r²SCAN relaxation of the perfect supercell, and band edges in the primitive cell, in our DFT code (160 atoms): 15 s on one H100.", "HISS in our DFT code: both charges' relaxations, the points of both curves, and the searches for lower electronic states (159 atoms): 221 s on one H100.", "HISS relaxation of the perfect supercell, and band edges in the primitive cell, in our DFT code (160 atoms): 33 s on one H200.", "r²SCAN in our DFT code: both charges' relaxations, the points of both curves, and the searches for lower electronic states (159 atoms): 949 s on 32 vCPUs (AMD EPYC 9755).", "r²SCAN relaxation of the perfect supercell, and band edges in the primitive cell, in our DFT code (160 atoms): 17 s on 32 vCPUs (AMD EPYC)."]}